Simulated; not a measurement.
{"formula": "Ni3Pt2Cu2", "space_group": "C2/m", "property": "magnetocrystalline anisotropy and orbital moments", "method": {"name": "r²SCAN with spin–orbit coupling, in the projected form, by second variation, summed by tetrahedra, without the spins' canting", "program": "dft", "known_error": "On 20 ferromagnetic metals in our tests, given their measured structures and orders, it had the measured easy direction for 16 and the anisotropy constant within a factor of two for 10, but another order can reverse its sign. r²SCAN has no unique form for spins that can tilt. On 60 random magnets with small cells, in the DFT code but with smearing, older PAW data and coarser k-meshes, the spin–orbit part in its multicollinear form, which we trust less, differed from the projected form's by a median of 21%, and had the other sign for 6."}, "notes": ["The anisotropy field is 2K/M, the magnetic hardness is √(K/μ₀M²), and the bound on the energy product is for a coercivity as large as that field.", "With so heavy an element, second variation can be a third off a self-consistent result.", "The anisotropy is for 0 K, and includes the dipolar energy. We haven't tested the orbital moments against measurements.", "An element's sites are numbered as they come in the structure.", "The remaining notes are on the crystal's structure and ground state.", "r²SCAN can give a metal moments that are too large, or that the real one lacks, and can choose the wrong order."], "values": {"anisotropy_constant_MJ_per_m3": 3.66, "anisotropy_energy_meV_per_magnetic_atom": 0.66, "easy_axis": "[1 0 −0.82]", "hard_axis": "[0.48 0 1]", "direction_is_clear_of_the_k_point_error": true, "anisotropy_field_T": 25, "magnetic_hardness_parameter": 5.82, "bound_on_the_energy_product_kJ_per_m3": 27, "spin_magnetisation_T": 0.37, "orbital_moments_μB": {"spins along [1 0 −0.82]": {"Ni1": 0.042, "Ni2": 0.038, "Pt": 0.077, "Cu": -0.002}, "spins along b": {"Ni1": 0.021, "Ni2": 0.016, "Pt": 0.083, "Cu": -0.002}}}, "structure": {"cell": {"a": 8.105, "b": 3.725, "c": 5.777, "beta": 98.55}, "sites": [["Ni", "2a", 0, 0, 0], ["Ni", "4i", 0.429, 0, 0.292], ["Pt", "4i", 0.2875, 0, 0.8496], ["Cu", "4i", 0.1369, 0, 0.4279]], "relaxed_in": "r²SCAN", "starting_structure": "a calculated one from the Alexandria database"}, "ground_state": {"method": "r²SCAN", "program": "dft", "energy_above_hull_meV_per_atom": 68, "magnetic_order": "ferromagnetic"}, "notes_on_the_results": {"notes": ["Spin–orbit coupling is added to the collinear state by second variation. In r²SCAN the spin moments within atomic spheres are Ni1 0.79, Ni2 0.80, Pt 0.26 μB.", "The easiest direction is [1 0 −0.82]. Spins along b cost 0.66 meV per magnetic atom more, and along [0.48 0 1], the hardest, 1.04. The barrier between the first two is K = 3.66 MJ/m³, to within about 0.15 from the k-points and how they are summed.", "In meV per magnetic atom, the energy along b less that along [1 0 −0.82] is made of +0.66 from spin–orbit coupling in second variation with smearing, +0.00 from removing the smearing and +0.00 from the dipolar fields between the atoms (without a sample's shape). Half the change in each element's spin–orbit energy is Ni +0.18, Pt +0.39, Cu −0.04. That splits what two elements cause together equally between them, and would add up to the first part if second order were exact.", "Orbital moments are means over a site's atoms, projected on orthogonalised (Löwdin) atomic orbitals, in second variation, and positive where parallel to the atom's spin.", "The dipolar part is summed over the spin density of the run without spin–orbit coupling. It leaves out each atom's field on itself, taking an atom to be all the points that lie nearest to it.", "In its projected form, r²SCAN sees the spin density only along the direction that is being tested, so a tilt of the spins away from that direction has no exchange field. Symmetry lets the spins cant when they lie along some of these directions. The projected form leaves out the energy of that canting, which can exceed the whole anisotropy, and reverse its sign.", "The finest k-mesh has 12,960 points. The directions' energies are summed on it by tetrahedra, which have no smearing but converge more slowly with the k-mesh. The density, the spin and orbital moments and the elements' shares have a Gaussian smearing of 0.1 eV. The PAW data and the cutoff, of 627 eV, are the defaults of the DFT code."]}, "run_times": {"this_property": ["r²SCAN single point (7 atoms, 480 k-points, spin-polarised): 28 s on 8 vCPUs (Intel Xeon).", "NumPy and SciPy, dipolar sum over the spin density: 2 s on 8 vCPUs (Intel Xeon).", "r²SCAN single point with force-theorem magnetic anisotropy, continued from the converged state, 2 runs (7 atoms, 480 k-points, spin-polarised): 4.0 min (3,840-point k-mesh for the non-self-consistent bands) and 10 min (12,960-point k-mesh for the non-self-consistent bands) on 8 vCPUs (Intel Xeon).", "Together these used 2.0 vCPU-hours."]}}